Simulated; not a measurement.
{"material": "amorphous SnTiO₄ on GaN", "family": "amorphous insulators on GaN and silicon carbide", "design": {"channel": "GaN", "host": "Ti", "guest": "Sn", "share": 0.5, "nitrogen": 0}, "what": "one periodic stack of amorphous SnTiO₄ and GaN(0001), with two interfaces", "formula": "Ga120Sn19Ti19H18N120O85", "method": "Quenched from the melt with the learned potential PET-MAD, and partly relaxed in r²SCAN with the channel's inner planes held. The barriers use this stack's line-up, HSE06 edges for the channel, and dielectric-dependent PBE0 edges for the vibrating glass. The channel is two mirrored halves, whose backs are capped with hydrogen and face each other across a gap.", "check_against_measurements": {"summary": "Barriers for holes were compared with 18 photoemission values from three groups, mostly of simple oxides on GaN. A change of insulator within one group's values was 0.63 eV off, against 1.03 eV for predicting no change, but among the metal oxides alone it was hardly better than predicting no change. Barriers for electrons failed the same check (1.6 eV off, no better than no change), and oxynitrides, the interface's own dipole and the other properties are unchecked.", "properties": {"barrier for holes": {"bar": "missed, with an error in a change of 0.63 eV, where 0.5 was allowed and predicting no change gives 1.03", "least_change_taken_as_resolved": "0.65 eV"}}, "failed": {"barrier for electrons": "an error in a change of 1.63 eV, against a bar of 0.50 and 1.60 for predicting no change"}}, "known_limit": "Against 12 measured cases on GaN and SiC, ten of this method's conduction edges were within about 0.8 eV, as often high as low. MgO's was about 3 eV too low, and that of an oxide of Al and Ti 1.5 eV too high. So a change in the barrier for electrons between insulators was no better than predicting none.", "caveats": ["By our own rule, a cell is partly crystallised if its cations' strongest Bragg peak is over half a perfect crystal's. Glassy ones have 0.15 to 0.4 of it, and some lie between.", "The hybrid's gaps of these glasses can miss those of real films by about 2 eV either way. Silica's is 9.9 eV against a measured 8.9 (Afanas'ev and Stesmans, 2000), and MgO's barriers on GaN are 2.3 eV for holes and 0.1 for electrons, against a measured 1.2 and 2.8 (Supardan and colleagues, 2019)."], "against_photoemission": "This very pair wasn't compared. In the check's TiO₂ on GaN, the insulator's conduction edge over the channel's valence edge is 0.53 eV above one group's measured value, and the barrier for holes is 0.34 eV above one group's measured value. This design may miss by another amount.", "quench_ps": 14.1, "partly_crystallised": false, "strongest_bragg_peak_of_the_cations": 0.232, "barriers_ev": {"electrons": -0.213, "holes": 1.542}, "r2scan_gap_at_one_k_point_ev": 1.986, "largest_force_left_ev_angstrom": 0.068, "structure_from_learned_potential": {"lattice_angstrom": [[9.567, 5.524, 0.0], [-9.567, 5.524, 0.0], [0.0, 0.0, 46.641]], "sites_fractional": [["Ga", 0.9978, 0.5022, 0.602], ["Ga", 0.1663, 0.8366, 0.5999], ["Ga", 0.0002, 0.0114, 0.6007], ["Ga", 0.1647, 0.3399, 0.5998], ["Ga", 0.3347, 0.6727, 0.6016], ["Ga", 0.3312, 0.1646, 0.6037], ["Ga", 0.4961, 0.5027, 0.601], ["Ga", 0.6666, 0.8382, 0.6027], ["Ga", 0.5, 0.0037, 0.6016], ["Ga", 0.6655, 0.3373, 0.6016], ["Ga", 0.8317, 0.6701, 0.6002], ["Ga", 0.8314, 0.1725, 0.6025], ["N", 0.1654, 0.6676, 0.5881], ["N", 0.3339, 0.0029, 0.5871], ["N", 0.1696, 0.1731, 0.5881], ["N", 0.3327, 0.5051, 0.5873], ["N", 0.5015, 0.837, 0.5877], ["N", 0.4959, 0.3339, 0.5888], ["N", 0.6632, 0.67, 0.5878], ["N", 0.8304, 0.005, 0.5878], ["N", 0.6661, 0.1719, 0.5879], ["N", 0.8324, 0.5044, 0.5873], ["N", 0.9982, 0.8404, 0.5881], ["N", 0.9972, 0.3366, 0.5869], ["Ga", 0.1664, 0.6661, 0.5462], ["Ga", 0.3341, 0.001, 0.5459], ["Ga", 0.1678, 0.1674, 0.5461], ["Ga", 0.3335, 0.5009, 0.5457], ["Ga", 0.5006, 0.834, 0.5462], ["Ga", 0.4992, 0.3328, 0.5466], ["Ga", 0.6659, 0.6674, 0.5461], ["Ga", 0.8323, 0.0007, 0.5462], ["Ga", 0.6669, 0.1673, 0.5463], ["Ga", 0.8333, 0.5002, 0.5459], ["Ga", 0.9997, 0.8343, 0.546], ["Ga", 0.999, 0.3335, 0.5458], ["N", 0.0, 0.5, 0.5322], ["N", 0.1667, 0.8333, 0.5322], ["N", 0.0, 0.0, 0.5322], ["N", 0.1667, 0.3333, 0.5322], ["N", 0.3333, 0.6667, 0.5322], ["N", 0.3333, 0.1667, 0.5322], ["N", 0.5, 0.5, 0.5322], ["N", 0.6667, 0.8333, 0.5322], ["N", 0.5, 0.0, 0.5322], ["N", 0.6667, 0.3333, 0.5322], ["N", 0.8333, 0.6667, 0.5322], ["N", 0.8333, 0.1667, 0.5322], ["Ga", 0.0, 0.5, 0.4902], ["Ga", 0.1667, 0.8333, 0.4902], ["Ga", 0.0, 0.0, 0.4902], ["Ga", 0.1667, 0.3333, 0.4902], ["Ga", 0.3333, 0.6667, 0.4902], ["Ga", 0.3333, 0.1667, 0.4902], ["Ga", 0.5, 0.5, 0.4902], ["Ga", 0.6667, 0.8333, 0.4902], ["Ga", 0.5, 0.0, 0.4902], ["Ga", 0.6667, 0.3333, 0.4902], ["Ga", 0.8333, 0.6667, 0.4902], ["Ga", 0.8333, 0.1667, 0.4902], ["N", 0.1667, 0.6667, 0.4765], ["N", 0.3333, 1.0, 0.4765], ["N", 0.1667, 0.1667, 0.4765], ["N", 0.3333, 0.5, 0.4765], ["N", 0.5, 0.8333, 0.4765], ["N", 0.5, 0.3333, 0.4765], ["N", 0.6667, 0.6667, 0.4765], ["N", 0.8333, 1.0, 0.4765], ["N", 0.6667, 0.1667, 0.4765], ["N", 0.8333, 0.5, 0.4765], ["N", 0.0, 0.8333, 0.4765], ["N", 1.0, 0.3333, 0.4765], ["Ga", 0.1667, 0.6667, 0.4345], ["Ga", 0.3333, 1.0, 0.4345], ["Ga", 0.1667, 0.1667, 0.4345], ["Ga", 0.3333, 0.5, 0.4345], ["Ga", 0.5, 0.8333, 0.4345], ["Ga", 0.5, 0.3333, 0.4345], ["Ga", 0.6667, 0.6667, 0.4345], ["Ga", 0.8333, 1.0, 0.4345], ["Ga", 0.6667, 0.1667, 0.4345], ["Ga", 0.8333, 0.5, 0.4345], ["Ga", 0.0, 0.8333, 0.4345], ["Ga", 1.0, 0.3333, 0.4345], ["N", 0.0, 0.5, 0.4208], ["N", 0.1667, 0.8333, 0.4208], ["N", 0.0, 0.0, 0.4208], ["N", 0.1667, 0.3333, 0.4208], ["N", 0.3333, 0.6667, 0.4208], ["N", 0.3333, 0.1667, 0.4208], ["N", 0.5, 0.5, 0.4208], ["N", 0.6667, 0.8333, 0.4208], ["N", 0.5, 0.0, 0.4208], ["N", 0.6667, 0.3333, 0.4208], ["N", 0.8333, 0.6667, 0.4208], ["N", 0.8333, 0.1667, 0.4208], ["Ga", 0.0, 0.5, 0.3788], ["Ga", 0.1667, 0.8333, 0.3788], ["Ga", 0.0, 0.0, 0.3788], ["Ga", 0.1667, 0.3333, 0.3788], ["Ga", 0.3333, 0.6667, 0.3788], ["Ga", 0.3333, 0.1667, 0.3788], ["Ga", 0.5, 0.5, 0.3788], ["Ga", 0.6667, 0.8333, 0.3788], ["Ga", 0.5, 0.0, 0.3788], ["Ga", 0.6667, 0.3333, 0.3788], ["Ga", 0.8333, 0.6667, 0.3788], ["Ga", 0.8333, 0.1667, 0.3788], ["N", 0.1667, 0.6667, 0.3651], ["N", 0.3333, 1.0, 0.3651], ["N", 0.1667, 0.1667, 0.3651], ["N", 0.3333, 0.5, 0.3651], ["N", 0.5, 0.8333, 0.3651], ["N", 0.5, 0.3333, 0.3651], ["N", 0.6667, 0.6667, 0.3651], ["N", 0.8333, 1.0, 0.3651], ["N", 0.6667, 0.1667, 0.3651], ["N", 0.8333, 0.5, 0.3651], ["N", 0.0, 0.8333, 0.3651], ["N", 1.0, 0.3333, 0.3651], ["H", 0.3333, 1.0, 0.3432], ["H", 0.1667, 0.1667, 0.3432], ["H", 0.3333, 0.5, 0.3432], ["H", 0.5, 0.8333, 0.3432], ["H", 0.6667, 0.6667, 0.3432], ["H", 0.6667, 0.1667, 0.3432], ["H", 0.8333, 0.5, 0.3432], ["H", 0.0, 0.8333, 0.3432], ["H", 1.0, 0.3333, 0.3432], ["Ga", 0.0025, 0.4972, 0.9989], ["Ga", 0.1638, 0.8273, 0.0021], ["Ga", 0.9975, 0.9924, 0.9985], ["Ga", 0.167, 0.3286, 0.9995], ["Ga", 0.3347, 0.6636, 0.0003], ["Ga", 0.3287, 0.1537, 0.002], ["Ga", 0.4985, 0.4923, 0.9993], ["Ga", 0.6649, 0.8286, 0.9998], ["Ga", 0.4984, 0.9955, 0.999], ["Ga", 0.6654, 0.3259, 0.9982], ["Ga", 0.8304, 0.6616, 0.0015], ["Ga", 0.8347, 0.1675, 0.0007], ["N", 0.1654, 0.6609, 0.0143], ["N", 0.3321, 0.9907, 0.0151], ["N", 0.1618, 0.1583, 0.0139], ["N", 0.335, 0.4959, 0.0136], ["N", 0.5016, 0.8317, 0.0137], ["N", 0.4989, 0.3251, 0.0134], ["N", 0.6621, 0.6603, 0.0141], ["N", 0.8339, 0.9988, 0.0126], ["N", 0.6648, 0.1624, 0.0136], ["N", 0.8327, 0.4936, 0.0128], ["N", 0.996, 0.8279, 0.0145], ["N", 0.0035, 0.3332, 0.014], ["Ga", 0.1664, 0.6654, 0.0557], ["Ga", 0.3338, 0.9989, 0.0561], ["Ga", 0.1655, 0.1655, 0.0554], ["Ga", 0.3338, 0.4994, 0.0552], ["Ga", 0.5004, 0.8335, 0.0552], ["Ga", 0.5006, 0.3327, 0.0552], ["Ga", 0.6654, 0.6657, 0.0556], ["Ga", 0.8339, 0.0001, 0.0549], ["Ga", 0.6661, 0.1663, 0.0552], ["Ga", 0.8334, 0.4985, 0.055], ["Ga", 0.9995, 0.8332, 0.0559], ["Ga", 0.0012, 0.334, 0.0554], ["N", 0.0, 0.5, 0.0694], ["N", 0.1667, 0.8333, 0.0694], ["N", 0.0, 0.0, 0.0694], ["N", 0.1667, 0.3333, 0.0694], ["N", 0.3333, 0.6667, 0.0694], ["N", 0.3333, 0.1667, 0.0694], ["N", 0.5, 0.5, 0.0694], ["N", 0.6667, 0.8333, 0.0694], ["N", 0.5, 0.0, 0.0694], ["N", 0.6667, 0.3333, 0.0694], ["N", 0.8333, 0.6667, 0.0694], ["N", 0.8333, 0.1667, 0.0694], ["Ga", 0.0, 0.5, 0.1114], ["Ga", 0.1667, 0.8333, 0.1114], ["Ga", 0.0, 0.0, 0.1114], ["Ga", 0.1667, 0.3333, 0.1114], ["Ga", 0.3333, 0.6667, 0.1114], ["Ga", 0.3333, 0.1667, 0.1114], ["Ga", 0.5, 0.5, 0.1114], ["Ga", 0.6667, 0.8333, 0.1114], ["Ga", 0.5, 0.0, 0.1114], ["Ga", 0.6667, 0.3333, 0.1114], ["Ga", 0.8333, 0.6667, 0.1114], ["Ga", 0.8333, 0.1667, 0.1114], ["N", 0.1667, 0.6667, 0.1251], ["N", 0.3333, 1.0, 0.1251], ["N", 0.1667, 0.1667, 0.1251], ["N", 0.3333, 0.5, 0.1251], ["N", 0.5, 0.8333, 0.1251], ["N", 0.5, 0.3333, 0.1251], ["N", 0.6667, 0.6667, 0.1251], ["N", 0.8333, 1.0, 0.1251], ["N", 0.6667, 0.1667, 0.1251], ["N", 0.8333, 0.5, 0.1251], ["N", 0.0, 0.8333, 0.1251], ["N", 1.0, 0.3333, 0.1251], ["Ga", 0.1667, 0.6667, 0.1671], ["Ga", 0.3333, 1.0, 0.1671], ["Ga", 0.1667, 0.1667, 0.1671], ["Ga", 0.3333, 0.5, 0.1671], ["Ga", 0.5, 0.8333, 0.1671], ["Ga", 0.5, 0.3333, 0.1671], ["Ga", 0.6667, 0.6667, 0.1671], ["Ga", 0.8333, 1.0, 0.1671], ["Ga", 0.6667, 0.1667, 0.1671], ["Ga", 0.8333, 0.5, 0.1671], ["Ga", 0.0, 0.8333, 0.1671], ["Ga", 1.0, 0.3333, 0.1671], ["N", 0.0, 0.5, 0.1808], ["N", 0.1667, 0.8333, 0.1808], ["N", 0.0, 0.0, 0.1808], ["N", 0.1667, 0.3333, 0.1808], ["N", 0.3333, 0.6667, 0.1808], ["N", 0.3333, 0.1667, 0.1808], ["N", 0.5, 0.5, 0.1808], ["N", 0.6667, 0.8333, 0.1808], ["N", 0.5, 0.0, 0.1808], ["N", 0.6667, 0.3333, 0.1808], ["N", 0.8333, 0.6667, 0.1808], ["N", 0.8333, 0.1667, 0.1808], ["Ga", 0.0, 0.5, 0.2227], ["Ga", 0.1667, 0.8333, 0.2227], ["Ga", 0.0, 0.0, 0.2227], ["Ga", 0.1667, 0.3333, 0.2227], ["Ga", 0.3333, 0.6667, 0.2227], ["Ga", 0.3333, 0.1667, 0.2227], ["Ga", 0.5, 0.5, 0.2227], ["Ga", 0.6667, 0.8333, 0.2227], ["Ga", 0.5, 0.0, 0.2227], ["Ga", 0.6667, 0.3333, 0.2227], ["Ga", 0.8333, 0.6667, 0.2227], ["Ga", 0.8333, 0.1667, 0.2227], ["N", 0.1667, 0.6667, 0.2365], ["N", 0.3333, 1.0, 0.2365], ["N", 0.1667, 0.1667, 0.2365], ["N", 0.3333, 0.5, 0.2365], ["N", 0.5, 0.8333, 0.2365], ["N", 0.5, 0.3333, 0.2365], ["N", 0.6667, 0.6667, 0.2365], ["N", 0.8333, 1.0, 0.2365], ["N", 0.6667, 0.1667, 0.2365], ["N", 0.8333, 0.5, 0.2365], ["N", 0.0, 0.8333, 0.2365], ["N", 1.0, 0.3333, 0.2365], ["H", 0.3333, 1.0, 0.2583], ["H", 0.1667, 0.1667, 0.2583], ["H", 0.3333, 0.5, 0.2583], ["H", 0.5, 0.8333, 0.2583], ["H", 0.6667, 0.6667, 0.2583], ["H", 0.6667, 0.1667, 0.2583], ["H", 0.8333, 0.5, 0.2583], ["H", 0.0, 0.8333, 0.2583], ["H", 1.0, 0.3333, 0.2583], ["O", 0.8032, 0.6807, 0.8582], ["O", 0.1596, 0.3653, 0.6387], ["Ti", 0.3661, 0.3374, 0.8172], ["O", 0.6523, 0.8047, 0.7387], ["O", 0.6809, 0.854, 0.6434], ["Ti", 0.4132, 0.8802, 0.7978], ["Sn", 0.3241, 0.3051, 0.7212], ["O", 0.7207, 0.1907, 0.9122], ["O", 0.7392, 0.69, 0.6896], ["O", 0.2455, 0.8969, 0.7937], ["Ti", 0.8, 0.8214, 0.9349], ["O", 0.3886, 0.1942, 0.8086], ["O", 0.2308, 0.9929, 0.865], ["O", 0.0121, 0.5091, 0.9578], ["Ti", 0.2423, 0.9722, 0.6647], ["Ti", 0.8905, 0.6417, 0.8863], ["Sn", 0.6678, 0.3516, 0.8376], ["Sn", 0.6511, 0.5013, 0.6637], ["O", 0.3015, 0.3618, 0.9039], ["O", 0.2183, 0.3099, 0.6858], ["O", 0.3641, 0.6803, 0.6409], ["O", 0.6887, 0.8244, 0.9612], ["O", 0.205, 0.8339, 0.9133], ["O", 0.6419, 0.1744, 0.8217], ["O", 0.7058, 0.6044, 0.7411], ["O", 0.1233, 0.4353, 0.8493], ["Sn", 0.5104, 0.8638, 0.6654], ["O", 0.9098, 0.028, 0.6954], ["Ti", 0.2447, 0.848, 0.8738], ["O", 0.7569, 0.4424, 0.6913], ["O", 0.2569, 0.0988, 0.7077], ["O", 0.9169, 0.764, 0.7895], ["Ti", 0.849, 0.3674, 0.6642], ["O", 0.3916, 0.7329, 0.7775], ["Sn", 0.2008, 0.7034, 0.7058], ["O", 0.1697, 0.8423, 0.6386], ["O", 0.163, 0.2473, 0.8043], ["O", 0.5174, 0.2152, 0.8641], ["O", 0.6759, 0.3566, 0.641], ["O", 0.1911, 0.0934, 0.9146], ["O", 0.2136, 0.797, 0.7421], ["Sn", 0.0753, 0.7254, 0.7744], ["O", 0.9758, 0.3142, 0.9106], ["Ti", 0.1128, 0.9256, 0.9347], ["Sn", 0.8556, 0.8556, 0.6625], ["Sn", 0.3159, 0.2857, 0.9426], ["O", 0.2963, 0.2995, 0.8526], ["O", 0.1421, 0.0282, 0.7641], ["O", 0.1438, 0.8097, 0.963], ["O", 0.9515, 0.7905, 0.734], ["Ti", 0.8591, 0.3435, 0.9375], ["O", 0.0603, 0.688, 0.8651], ["O", 0.3355, 0.6707, 0.9618], ["O", 0.4912, 0.0314, 0.7736], ["Ti", 0.5732, 0.6323, 0.7145], ["O", 0.9381, 0.5567, 0.7499], ["O", 0.6396, 0.9814, 0.6982], ["O", 0.0098, 0.6465, 0.6943], ["O", 0.6626, 0.7102, 0.7908], ["Sn", 0.1918, 0.6768, 0.9397], ["O", 0.6104, 0.9428, 0.8079], ["O", 0.4474, 0.9856, 0.895], ["O", 0.003, 0.1798, 0.8681], ["O", 0.4968, 0.4495, 0.6959], ["Sn", 0.3228, 0.5067, 0.6655], ["Ti", 0.0589, 0.1327, 0.7731], ["Sn", 0.3302, 0.1904, 0.8816], ["Ti", 0.0244, 0.2382, 0.8306], ["O", 0.6875, 0.6462, 0.9147], ["O", 0.8252, 0.9728, 0.913], ["O", 0.7962, 0.6447, 0.9624], ["O", 0.3115, 0.1251, 0.6425], ["O", 0.4226, 0.2728, 0.7527], ["O", 0.4996, 0.452, 0.9597], ["O", 0.3375, 0.8758, 0.6844], ["Ti", 0.4725, 0.6284, 0.7748], ["O", 0.756, 0.1088, 0.7565], ["O", 0.0492, 0.9036, 0.6793], ["O", 0.2133, 0.6012, 0.9024], ["O", 0.9831, 0.9418, 0.959], ["O", 0.1186, 0.6251, 0.8041], ["O", 0.8097, 0.675, 0.6395], ["Ti", 0.7513, 0.9999, 0.7266], ["O", 0.4854, 0.4966, 0.6414], ["O", 0.911, 0.3035, 0.8173], ["O", 0.9603, 0.8019, 0.9119], ["O", 0.8377, 0.4416, 0.8637], ["Sn", 0.0128, 0.2122, 0.6665], ["O", 0.133, 0.2418, 0.7428], ["Ti", 0.8681, 0.5919, 0.7191], ["O", 0.5096, 0.0045, 0.6402], ["Sn", 0.1604, 0.4094, 0.8905], ["O", 0.7257, 0.0492, 0.8647], ["O", 0.906, 0.0882, 0.8029], ["O", 0.4689, 0.2638, 0.9168], ["Sn", 0.757, 0.6413, 0.8172], ["O", 0.9041, 0.981, 0.7491], ["O", 0.8485, 0.2242, 0.9632], ["Sn", 0.0576, 0.9875, 0.719], ["Ti", 0.8443, 0.1211, 0.8943], ["O", 0.9741, 0.4929, 0.641], ["O", 0.4215, 0.5286, 0.7402], ["O", 0.8179, 0.4981, 0.8107], ["Sn", 0.9948, 0.5096, 0.8342], ["O", 0.176, 0.3181, 0.9609], ["O", 0.8474, 0.2047, 0.6415], ["O", 0.6769, 0.3295, 0.9571], ["O", 0.5718, 0.4601, 0.8278], ["Sn", 0.5509, 0.0463, 0.8574], ["Ti", 0.7443, 0.1081, 0.7963], ["Sn", 0.3473, 0.0881, 0.7717], ["O", 0.4909, 0.693, 0.6883], ["Sn", 0.5312, 0.1254, 0.9293], ["O", 0.9322, 0.3088, 0.6896], ["Ti", 0.679, 0.5119, 0.9383], ["Ti", 0.8007, 0.7751, 0.758], ["O", 0.3834, 0.8755, 0.842], ["O", 0.3853, 0.4994, 0.7999], ["O", 0.4934, 0.9965, 0.9601], ["O", 0.2151, 0.5438, 0.6951], ["O", 0.3049, 0.1204, 0.9633], ["O", 0.9832, 0.038, 0.6401], ["O", 0.8209, 0.5009, 0.9156]]}, "structure_after_r2scan": {"lattice_angstrom": [[9.567, 5.524, 0.0], [-9.567, 5.524, 0.0], [0.0, 0.0, 46.641]], "sites_fractional": [["Ga", 0.0003, 0.5023, 0.6019], ["Ga", 0.1683, 0.8358, 0.6001], ["Ga", 0.0025, 0.012, 0.6001], ["Ga", 0.1677, 0.3408, 0.5995], ["Ga", 0.3376, 0.6725, 0.6018], ["Ga", 0.3331, 0.1629, 0.6036], ["Ga", 0.4997, 0.5025, 0.6016], ["Ga", 0.6686, 0.8383, 0.6023], ["Ga", 0.502, 0.0031, 0.602], ["Ga", 0.6679, 0.3378, 0.6022], ["Ga", 0.8345, 0.6706, 0.5999], ["Ga", 0.8334, 0.1724, 0.6023], ["N", 0.1682, 0.6673, 0.5882], ["N", 0.3357, 0.0019, 0.5872], ["N", 0.1725, 0.1738, 0.5882], ["N", 0.3366, 0.5055, 0.5876], ["N", 0.5035, 0.8371, 0.5878], ["N", 0.4982, 0.3336, 0.5892], ["N", 0.6654, 0.6699, 0.5879], ["N", 0.8322, 0.0051, 0.5876], ["N", 0.6676, 0.1722, 0.5883], ["N", 0.8346, 0.5043, 0.5875], ["N", 0.0011, 0.8411, 0.5881], ["N", 0.9995, 0.3368, 0.587], ["Ga", 0.1669, 0.6661, 0.5461], ["Ga", 0.3344, 0.0008, 0.5459], ["Ga", 0.1683, 0.1677, 0.546], ["Ga", 0.3342, 0.5012, 0.5458], ["Ga", 0.5007, 0.8341, 0.5461], ["Ga", 0.4995, 0.3328, 0.5467], ["Ga", 0.666, 0.6673, 0.546], ["Ga", 0.8324, 0.0007, 0.5459], ["Ga", 0.6669, 0.1674, 0.5464], ["Ga", 0.8335, 0.5, 0.5459], ["Ga", 0.0002, 0.8344, 0.5458], ["Ga", 0.9992, 0.3336, 0.5457], ["N", 0.0, 0.5, 0.5322], ["N", 0.1667, 0.8333, 0.5322], ["N", 0.0, 0.0, 0.5322], ["N", 0.1667, 0.3333, 0.5322], ["N", 0.3333, 0.6667, 0.5322], ["N", 0.3333, 0.1667, 0.5322], ["N", 0.5, 0.5, 0.5322], ["N", 0.6667, 0.8333, 0.5322], ["N", 0.5, 0.0, 0.5322], ["N", 0.6667, 0.3333, 0.5322], ["N", 0.8333, 0.6667, 0.5322], ["N", 0.8333, 0.1667, 0.5322], ["Ga", 0.0, 0.5, 0.4902], ["Ga", 0.1667, 0.8333, 0.4902], ["Ga", 0.0, 0.0, 0.4902], ["Ga", 0.1667, 0.3333, 0.4902], ["Ga", 0.3333, 0.6667, 0.4902], ["Ga", 0.3333, 0.1667, 0.4902], ["Ga", 0.5, 0.5, 0.4902], ["Ga", 0.6667, 0.8333, 0.4902], ["Ga", 0.5, 0.0, 0.4902], ["Ga", 0.6667, 0.3333, 0.4902], ["Ga", 0.8333, 0.6667, 0.4902], ["Ga", 0.8333, 0.1667, 0.4902], ["N", 0.1667, 0.6667, 0.4765], ["N", 0.3333, 1.0, 0.4765], ["N", 0.1667, 0.1667, 0.4765], ["N", 0.3333, 0.5, 0.4765], ["N", 0.5, 0.8333, 0.4765], ["N", 0.5, 0.3333, 0.4765], ["N", 0.6667, 0.6667, 0.4765], ["N", 0.8333, 1.0, 0.4765], ["N", 0.6667, 0.1667, 0.4765], ["N", 0.8333, 0.5, 0.4765], ["N", 0.0, 0.8333, 0.4765], ["N", 1.0, 0.3333, 0.4765], ["Ga", 0.1667, 0.6667, 0.4345], ["Ga", 0.3333, 1.0, 0.4345], ["Ga", 0.1667, 0.1667, 0.4345], ["Ga", 0.3333, 0.5, 0.4345], ["Ga", 0.5, 0.8333, 0.4345], ["Ga", 0.5, 0.3333, 0.4345], ["Ga", 0.6667, 0.6667, 0.4345], ["Ga", 0.8333, 1.0, 0.4345], ["Ga", 0.6667, 0.1667, 0.4345], ["Ga", 0.8333, 0.5, 0.4345], ["Ga", 0.0, 0.8333, 0.4345], ["Ga", 1.0, 0.3333, 0.4345], ["N", 0.0, 0.5, 0.4208], ["N", 0.1667, 0.8333, 0.4208], ["N", 0.0, 0.0, 0.4208], ["N", 0.1667, 0.3333, 0.4208], ["N", 0.3333, 0.6667, 0.4208], ["N", 0.3333, 0.1667, 0.4208], ["N", 0.5, 0.5, 0.4208], ["N", 0.6667, 0.8333, 0.4208], ["N", 0.5, 0.0, 0.4208], ["N", 0.6667, 0.3333, 0.4208], ["N", 0.8333, 0.6667, 0.4208], ["N", 0.8333, 0.1667, 0.4208], ["Ga", 0.0, 0.5, 0.3788], ["Ga", 0.1667, 0.8333, 0.3788], ["Ga", 0.0, 0.0, 0.3788], ["Ga", 0.1667, 0.3333, 0.3788], ["Ga", 0.3333, 0.6667, 0.3788], ["Ga", 0.3333, 0.1667, 0.3788], ["Ga", 0.5, 0.5, 0.3788], ["Ga", 0.6667, 0.8333, 0.3788], ["Ga", 0.5, 0.0, 0.3788], ["Ga", 0.6667, 0.3333, 0.3788], ["Ga", 0.8333, 0.6667, 0.3788], ["Ga", 0.8333, 0.1667, 0.3788], ["N", 0.1667, 0.6667, 0.3651], ["N", 0.3333, 1.0, 0.3651], ["N", 0.1667, 0.1667, 0.3651], ["N", 0.3333, 0.5, 0.3651], ["N", 0.5, 0.8333, 0.3651], ["N", 0.5, 0.3333, 0.3651], ["N", 0.6667, 0.6667, 0.3651], ["N", 0.8333, 1.0, 0.3651], ["N", 0.6667, 0.1667, 0.3651], ["N", 0.8333, 0.5, 0.3651], ["N", 0.0, 0.8333, 0.3651], ["N", 1.0, 0.3333, 0.3651], ["H", 0.3333, 1.0, 0.3432], ["H", 0.1667, 0.1667, 0.3432], ["H", 0.3333, 0.5, 0.3432], ["H", 0.5, 0.8333, 0.3432], ["H", 0.6667, 0.6667, 0.3432], ["H", 0.6667, 0.1667, 0.3432], ["H", 0.8333, 0.5, 0.3432], ["H", 0.0, 0.8333, 0.3432], ["H", 1.0, 0.3333, 0.3432], ["Ga", 0.0005, 0.497, 0.9985], ["Ga", 0.1635, 0.8282, 0.002], ["Ga", 0.9983, 0.9926, 0.9989], ["Ga", 0.1667, 0.3289, 0.9997], ["Ga", 0.3336, 0.6641, 0.0001], ["Ga", 0.3352, 0.1592, 0.0026], ["Ga", 0.499, 0.4958, 0.9998], ["Ga", 0.6656, 0.8313, 0.0001], ["Ga", 0.4989, 0.9958, 0.9994], ["Ga", 0.6658, 0.3292, 0.9994], ["Ga", 0.8295, 0.6625, 0.0007], ["Ga", 0.8328, 0.1682, 0.9996], ["N", 0.1641, 0.6611, 0.0139], ["N", 0.3319, 0.9922, 0.0149], ["N", 0.165, 0.1591, 0.0134], ["N", 0.3336, 0.4964, 0.0135], ["N", 0.5006, 0.8313, 0.0137], ["N", 0.5017, 0.3306, 0.0142], ["N", 0.6634, 0.6632, 0.014], ["N", 0.8355, 0.0014, 0.0124], ["N", 0.6654, 0.1644, 0.0138], ["N", 0.8334, 0.4962, 0.0127], ["N", 0.9956, 0.8275, 0.0144], ["N", 0.0019, 0.3328, 0.0132], ["Ga", 0.1661, 0.6653, 0.0556], ["Ga", 0.3336, 0.9988, 0.0562], ["Ga", 0.1659, 0.1655, 0.0554], ["Ga", 0.3336, 0.4996, 0.0553], ["Ga", 0.5001, 0.8334, 0.0554], ["Ga", 0.501, 0.3337, 0.0558], ["Ga", 0.6658, 0.6661, 0.0557], ["Ga", 0.834, 0.0007, 0.055], ["Ga", 0.6663, 0.1664, 0.0554], ["Ga", 0.8336, 0.4993, 0.0551], ["Ga", 0.9993, 0.8329, 0.0559], ["Ga", 0.0005, 0.3338, 0.0552], ["N", 0.0, 0.5, 0.0694], ["N", 0.1667, 0.8333, 0.0694], ["N", 0.0, 0.0, 0.0694], ["N", 0.1667, 0.3333, 0.0694], ["N", 0.3333, 0.6667, 0.0694], ["N", 0.3333, 0.1667, 0.0694], ["N", 0.5, 0.5, 0.0694], ["N", 0.6667, 0.8333, 0.0694], ["N", 0.5, 0.0, 0.0694], ["N", 0.6667, 0.3333, 0.0694], ["N", 0.8333, 0.6667, 0.0694], ["N", 0.8333, 0.1667, 0.0694], ["Ga", 0.0, 0.5, 0.1114], ["Ga", 0.1667, 0.8333, 0.1114], ["Ga", 0.0, 0.0, 0.1114], ["Ga", 0.1667, 0.3333, 0.1114], ["Ga", 0.3333, 0.6667, 0.1114], ["Ga", 0.3333, 0.1667, 0.1114], ["Ga", 0.5, 0.5, 0.1114], ["Ga", 0.6667, 0.8333, 0.1114], ["Ga", 0.5, 0.0, 0.1114], ["Ga", 0.6667, 0.3333, 0.1114], ["Ga", 0.8333, 0.6667, 0.1114], ["Ga", 0.8333, 0.1667, 0.1114], ["N", 0.1667, 0.6667, 0.1251], ["N", 0.3333, 1.0, 0.1251], ["N", 0.1667, 0.1667, 0.1251], ["N", 0.3333, 0.5, 0.1251], ["N", 0.5, 0.8333, 0.1251], ["N", 0.5, 0.3333, 0.1251], ["N", 0.6667, 0.6667, 0.1251], ["N", 0.8333, 1.0, 0.1251], ["N", 0.6667, 0.1667, 0.1251], ["N", 0.8333, 0.5, 0.1251], ["N", 0.0, 0.8333, 0.1251], ["N", 1.0, 0.3333, 0.1251], ["Ga", 0.1667, 0.6667, 0.1671], ["Ga", 0.3333, 1.0, 0.1671], ["Ga", 0.1667, 0.1667, 0.1671], ["Ga", 0.3333, 0.5, 0.1671], ["Ga", 0.5, 0.8333, 0.1671], ["Ga", 0.5, 0.3333, 0.1671], ["Ga", 0.6667, 0.6667, 0.1671], ["Ga", 0.8333, 1.0, 0.1671], ["Ga", 0.6667, 0.1667, 0.1671], ["Ga", 0.8333, 0.5, 0.1671], ["Ga", 0.0, 0.8333, 0.1671], ["Ga", 1.0, 0.3333, 0.1671], ["N", 0.0, 0.5, 0.1808], ["N", 0.1667, 0.8333, 0.1808], ["N", 0.0, 0.0, 0.1808], ["N", 0.1667, 0.3333, 0.1808], ["N", 0.3333, 0.6667, 0.1808], ["N", 0.3333, 0.1667, 0.1808], ["N", 0.5, 0.5, 0.1808], ["N", 0.6667, 0.8333, 0.1808], ["N", 0.5, 0.0, 0.1808], ["N", 0.6667, 0.3333, 0.1808], ["N", 0.8333, 0.6667, 0.1808], ["N", 0.8333, 0.1667, 0.1808], ["Ga", 0.0, 0.5, 0.2227], ["Ga", 0.1667, 0.8333, 0.2227], ["Ga", 0.0, 0.0, 0.2227], ["Ga", 0.1667, 0.3333, 0.2227], ["Ga", 0.3333, 0.6667, 0.2227], ["Ga", 0.3333, 0.1667, 0.2227], ["Ga", 0.5, 0.5, 0.2227], ["Ga", 0.6667, 0.8333, 0.2227], ["Ga", 0.5, 0.0, 0.2227], ["Ga", 0.6667, 0.3333, 0.2227], ["Ga", 0.8333, 0.6667, 0.2227], ["Ga", 0.8333, 0.1667, 0.2227], ["N", 0.1667, 0.6667, 0.2365], ["N", 0.3333, 1.0, 0.2365], ["N", 0.1667, 0.1667, 0.2365], ["N", 0.3333, 0.5, 0.2365], ["N", 0.5, 0.8333, 0.2365], ["N", 0.5, 0.3333, 0.2365], ["N", 0.6667, 0.6667, 0.2365], ["N", 0.8333, 1.0, 0.2365], ["N", 0.6667, 0.1667, 0.2365], ["N", 0.8333, 0.5, 0.2365], ["N", 0.0, 0.8333, 0.2365], ["N", 1.0, 0.3333, 0.2365], ["H", 0.3333, 1.0, 0.2583], ["H", 0.1667, 0.1667, 0.2583], ["H", 0.3333, 0.5, 0.2583], ["H", 0.5, 0.8333, 0.2583], ["H", 0.6667, 0.6667, 0.2583], ["H", 0.6667, 0.1667, 0.2583], ["H", 0.8333, 0.5, 0.2583], ["H", 0.0, 0.8333, 0.2583], ["H", 1.0, 0.3333, 0.2583], ["O", 0.8265, 0.711, 0.8584], ["O", 0.1648, 0.3708, 0.6386], ["Ti", 0.3849, 0.3786, 0.819], ["O", 0.6745, 0.8173, 0.7394], ["O", 0.6856, 0.8555, 0.6432], ["Ti", 0.4561, 0.9144, 0.8071], ["Sn", 0.3466, 0.2774, 0.7145], ["O", 0.6856, 0.1977, 0.9107], ["O", 0.7494, 0.6995, 0.6898], ["O", 0.2931, 0.9208, 0.7925], ["Ti", 0.7977, 0.8153, 0.9366], ["O", 0.4542, 0.2641, 0.8062], ["O", 0.2144, 0.9972, 0.8638], ["O", 0.9991, 0.502, 0.957], ["Ti", 0.2508, 0.9651, 0.6643], ["Ti", 0.8982, 0.6405, 0.8842], ["Sn", 0.6465, 0.351, 0.8342], ["Sn", 0.6666, 0.5116, 0.6647], ["O", 0.2767, 0.348, 0.9023], ["O", 0.237, 0.3025, 0.6825], ["O", 0.3733, 0.6791, 0.6411], ["O", 0.6895, 0.8334, 0.9613], ["O", 0.1933, 0.819, 0.9121], ["O", 0.6749, 0.1875, 0.8333], ["O", 0.7367, 0.6238, 0.7407], ["O", 0.1127, 0.437, 0.8484], ["Sn", 0.5191, 0.8633, 0.6659], ["O", 0.9161, 0.0341, 0.6945], ["Ti", 0.2456, 0.8628, 0.8735], ["O", 0.7768, 0.455, 0.6917], ["O", 0.2687, 0.0726, 0.7045], ["O", 0.937, 0.7713, 0.7904], ["Ti", 0.8552, 0.3687, 0.6643], ["O", 0.4229, 0.7725, 0.7836], ["Sn", 0.2159, 0.696, 0.7066], ["O", 0.1699, 0.8323, 0.6389], ["O", 0.1913, 0.2916, 0.7993], ["O", 0.506, 0.2316, 0.8637], ["O", 0.6817, 0.3607, 0.642], ["O", 0.1998, 0.0916, 0.917], ["O", 0.2451, 0.7843, 0.7438], ["Sn", 0.102, 0.7442, 0.7735], ["O", 0.9507, 0.2988, 0.9079], ["Ti", 0.1026, 0.9132, 0.9336], ["Sn", 0.8604, 0.8596, 0.6617], ["Sn", 0.3182, 0.2978, 0.9422], ["O", 0.2843, 0.2951, 0.85], ["O", 0.1755, 0.0543, 0.7764], ["O", 0.1463, 0.8111, 0.9625], ["O", 0.9941, 0.8118, 0.737], ["Ti", 0.8401, 0.3358, 0.9361], ["O", 0.0671, 0.6919, 0.8643], ["O", 0.3267, 0.6637, 0.9615], ["O", 0.5506, 0.087, 0.7851], ["Ti", 0.5854, 0.6409, 0.7173], ["O", 0.9601, 0.5667, 0.75], ["O", 0.6469, 0.9831, 0.6988], ["O", 0.0324, 0.6613, 0.6946], ["O", 0.6897, 0.7298, 0.7912], ["Sn", 0.1815, 0.6677, 0.9397], ["O", 0.6499, 0.9615, 0.8105], ["O", 0.4181, 0.0184, 0.8995], ["O", 0.0006, 0.1762, 0.8645], ["O", 0.5148, 0.4539, 0.6983], ["Sn", 0.3332, 0.5069, 0.6654], ["Ti", 0.0845, 0.1443, 0.7733], ["Sn", 0.3224, 0.1929, 0.8821], ["Ti", 0.0424, 0.2497, 0.827], ["O", 0.6747, 0.6503, 0.9155], ["O", 0.8563, 0.977, 0.9141], ["O", 0.7927, 0.6481, 0.9613], ["O", 0.3152, 0.1181, 0.6424], ["O", 0.4537, 0.2587, 0.746], ["O", 0.4961, 0.4639, 0.9601], ["O", 0.3461, 0.8656, 0.6843], ["Ti", 0.5001, 0.6657, 0.7787], ["O", 0.7709, 0.1152, 0.7562], ["O", 0.0509, 0.9056, 0.678], ["O", 0.2001, 0.5858, 0.9034], ["O", 0.9876, 0.9392, 0.9598], ["O", 0.1212, 0.6422, 0.8058], ["O", 0.8166, 0.6789, 0.6393], ["Ti", 0.7665, 0.0091, 0.7265], ["O", 0.4957, 0.4981, 0.6425], ["O", 0.9219, 0.311, 0.8119], ["O", 0.9534, 0.7935, 0.9121], ["O", 0.8303, 0.4576, 0.8607], ["Sn", 0.02, 0.2153, 0.6653], ["O", 0.1555, 0.2046, 0.7353], ["Ti", 0.8913, 0.6033, 0.7198], ["O", 0.5078, 0.9993, 0.6406], ["Sn", 0.1393, 0.4001, 0.8893], ["O", 0.6987, 0.0104, 0.8731], ["O", 0.938, 0.1036, 0.8018], ["O", 0.4738, 0.2963, 0.9163], ["Sn", 0.7742, 0.6556, 0.8188], ["O", 0.9259, 0.99, 0.7489], ["O", 0.8347, 0.2177, 0.9614], ["Sn", 0.067, 0.9985, 0.7163], ["Ti", 0.8558, 0.105, 0.8925], ["O", 0.9787, 0.4939, 0.6412], ["O", 0.454, 0.5599, 0.746], ["O", 0.8013, 0.4926, 0.8075], ["Sn", 0.9836, 0.5058, 0.8315], ["O", 0.1682, 0.3097, 0.9609], ["O", 0.8512, 0.2053, 0.6414], ["O", 0.6704, 0.3335, 0.9581], ["O", 0.5815, 0.4938, 0.8332], ["Sn", 0.5735, 0.0881, 0.8711], ["Ti", 0.7459, 0.1295, 0.7962], ["Sn", 0.3854, 0.1155, 0.7758], ["O", 0.4977, 0.6909, 0.6896], ["Sn", 0.5086, 0.1446, 0.9361], ["O", 0.9403, 0.3089, 0.6895], ["Ti", 0.6697, 0.5135, 0.9364], ["Ti", 0.8284, 0.791, 0.759], ["O", 0.4105, 0.9109, 0.8477], ["O", 0.4076, 0.5443, 0.8059], ["O", 0.501, 0.0005, 0.9607], ["O", 0.2207, 0.5305, 0.6959], ["O", 0.3491, 0.1515, 0.9631], ["O", 0.9867, 0.0425, 0.6394], ["O", 0.8123, 0.5022, 0.9145]]}, "definitions": "The barrier for holes is the channel's valence edge less the insulator's, and that for electrons is the insulator's conduction edge less the channel's. By our own rule, the glass's valence edge passes over one filled level for every 20 anions, which in oxides usually puts it 0.2 to 0.7 eV under the highest, and with nitrogen can put it further. Its conduction edge passes over up to as many empty levels that are spread over fewer than ten atoms.", "run_times": ["r²SCAN and HSE06 on the channel's crystal (4 atoms): 11 s on 16 vCPUs (Intel Xeon).", "melt, quench and vibrations of the glass with PET-MAD, 6 runs (108 atoms): 1,410 to 3,450 s each on 4 vCPUs (AMD EPYC).", "r²SCAN relaxation of the glass in the DFT code, 6 runs (108 atoms): 297 to 1,171 s each on 16 vCPUs (Intel Xeon).", "levels of the glass in the DFT code, once with HSE06 and twice with dielectric-dependent PBE0, 6 runs (108 atoms): 498 to 1,029 s each on 16 vCPUs (Intel Xeon).", "melt and quench of the insulator on the channel with PET-MAD, 10 runs (291 atoms): 561 to 1,327 s each on 16 vCPUs (AMD EPYC, Intel Xeon).", "r²SCAN relaxation of the stack in the DFT code, 10 runs (381 atoms): 349 to 1,211 s each on 16 vCPUs (Intel Xeon)."]}